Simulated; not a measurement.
{"formula": "Rb3Pb2NpTe6", "space_group": "C2/m", "property": "magnetic ground state among collinear orders", "method": {"name": "r²SCAN+rVV10", "program": "dft", "known_error": "On compounds of Ce, Yb and the actinides in our tests, it told rightly whether a magnet has a net moment or is an antiferromagnet in 29 of 41, and gave moments to 30 of 43 that have no magnetic order."}, "notes": ["The moments are spins alone, and a site's is that within a sphere whose radius is about 0.4 of its atom's shortest bond.", "A label such as Te1 counts that element's sites, in the structure's order.", "The values with spin–orbit coupling rest on a further run, with no atom moved and the spins started along c. All the others leave it out. A small change in an actinide's spin doesn't show that the coupling matters little.", "A partly filled 5f shell has several states in r²SCAN, and a calculation can end in one that is up to 0.1 eV per atom above the lowest, with another gap and another ranking of the magnetic orders. In our tests, r²SCAN's volumes for metals with moments on uranium, plutonium or americium ran from 6% too small to 15% too large.", "The moments on neptunium are the spins alone, without the orbital moment, which opposes the spin and is usually as large or larger. The real moments on neptunium, and their order, may be quite different, and in many such metals they vanish.", "r²SCAN+rVV10 can give a metal moments that are too large, or that the real one lacks, and can choose the wrong order."], "caution": "Some of these results are doubtful; see the notes after them.", "values": {"magnetic_order": "antiferromagnetic", "kind_of_order_is_decided_in_this_method": false, "net_moment_μB_per_formula_unit": 0.0, "site_moments_μB": {"Np": [3.24, -3.24], "Te1": [0.1, -0.1], "Te2": [0.1, -0.1]}, "with_spin_orbit": {"sizes_of_spin_moments_μB": {"Np": 3.04}}, "without_it_on_the_same_k_points": {"sizes_of_spin_moments_μB": {"Np": 3.24}}, "list_of_orders": [{"order": "parallel spins", "energy_meV_per_magnetic_atom": 0}, {"order": "the ground state's order (spins opposed in none of the Np–Np pairs at 7.97 Å and all at 8.82 Å)", "energy_meV_per_magnetic_atom": 0.3}, {"order": "spins opposed in all of the Np–Np pairs at 7.97 Å and all at 8.82 Å", "energy_meV_per_magnetic_atom": 4.8}, {"order": "spins opposed in all of the Np–Np pairs at 7.97 Å and none at 8.82 Å", "energy_meV_per_magnetic_atom": 5.4}]}, "structure": {"cell": {"a": 7.976, "b": 13.807, "c": 8.823, "beta": 107.47}, "sites": [["Rb", "2a", 0, 0, 0], ["Rb", "4g", 0, 0.326, 0], ["Pb", "4h", 0, 0.1653, 0.5], ["Np", "2d", 0, 0.5, 0.5], ["Te", "4i", 0.253, 0, 0.7067], ["Te", "8j", 0.226, 0.3413, 0.7033]], "relaxed_in": "r²SCAN+rVV10", "starting_structure": "a calculated one from the Alexandria database"}, "ground_state": {"method": "r²SCAN+rVV10", "program": "dft", "energy_above_hull_meV_per_atom": 41}, "notes_on_the_results": {"notes": ["By their coarse meshes of k-points, the list's energies can be several meV off.", "The magnetic order is undecided, since the orders that were compared may have ended in different structures or states. The values are for the one that ends lowest. Spins are parallel out to 7.97 Å, and opposed in all of the Np–Np pairs at 8.82 Å and in all at 9.96 Å. The spins form alternating (001) layers, 8.4 Å apart. With its spins parallel, the net moment is 2.69 μB per formula unit, which counts the spin outside the spheres too.", "This is the lowest state found from six collinear starts. The list's distances and energies, per Np, are from rougher runs with fewer k-points, on the structure relaxed from parallel spins. With the full k-points, and relaxed only where that promised a gain, this state lies 211 meV per Np below parallel spins. Relaxing this order promised next to no gain, so its structure is the one to which the parallel start relaxed. The list leaves out further states, from +6.4 up.", "The spins lie far apart for so large a coupling. So the final difference probably comes from a distortion or a state that only one of the orders reached.", "The ground state's Fermi level lies about 0.4 eV below a gap of about 0.7 eV, with 2 holes between them for every 24 atoms. DFT can miss strong correlation in the 5f bands of neptunium, so the real states at the Fermi level may be quite different."]}}